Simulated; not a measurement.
{"formula": "Re3As7", "space_group": "Im-3m", "property": "dilute substitutional solute", "of": {"solute": "In"}, "method": {"name": "r²SCAN supercell, relaxed in a fixed cell and corrected for its strain", "program": "dft", "known_error": "In pure non-magnetic metals, plain r²SCAN missed 22 measured heats of solution by 0.13 eV on average and up to 0.5, 32 changes of volume by 0.6 Å³ and up to 3.8, with transition metals' the worst, and 18 bindings with a vacancy by 0.07 eV and up to 0.2, and all three heats at saturation were 0.3 to 0.7 eV too high; no compound was checked."}, "notes": ["One atom of In took the place of one of As or Re in a supercell of 80 atoms that repeats every 12.4 Å, and the atoms were relaxed in the fixed cell. Each of three unlike sites was calculated.", "An element's sites are numbered in the order in which the structure lists them.", "The values leave out spin–orbit coupling."], "values": {"replaces": "As", "site": ["As", "12d", 0.25, 0, 0.5], "heat_of_solution_from_its_element_eV": -0.77, "chemical_potential_of_the_replaced_atom_for_that_heat_from_its_element_eV": 0.0, "heat_of_solution_at_saturation_eV": 0.01, "change_of_volume_Å3_per_solute_atom": 1.8}, "structure": {"cell": {"a": 8.794}, "sites": [["Re", "12e", 0.3407, 0, 0], ["As", "12d", 0.25, 0, 0.5], ["As", "16f", 0.1659, 0.1659, 0.1659]], "relaxed_in": "r²SCAN", "starting_structure": "a measured one from the Crystallography Open Database"}, "ground_state": {"method": "r²SCAN", "program": "dft", "energy_above_hull_meV_per_atom": 29, "magnetic_order": "none"}, "notes_on_the_results": {"notes": ["Its heat of solution on As1 is −0.77 eV, counted from tetragonal In (space group I4/mmm), so dissolving it gives off heat. By these energies the host lies above a mixture of other phases, and so can't grow in equilibrium. The conditions that those would set stand in for its growth, with a chemical potential, counted from the element at 0 K, of 0.00 eV for As. The heat would be −0.72 eV on As2 and 1.95 eV on Re. At saturation the heat on As1 is 0.01 eV, with chemical potentials, counted from the elements at 0 K, of −0.78 eV for In and 0.00 eV for As, in equilibrium with elemental As and solid InAs from the Materials Project. With little or no cost even then, it may dissolve far beyond the dilute limit, or form a compound that isn't listed. The host lies 29 meV per atom above its competing phases of other formulas, and is taken as level with them for the chemical potentials, which is a convention: setting them by the host and some of those phases could move a heat by many times that much.", "With the In on As1, relaxing moves the nearest atoms: 4 Re by 0.14 Å outwards; 4 As by under 0.01 Å. The In stays on the site, and as nearest neighbours has 4 Re at 2.75 Å and 4 As at 3.10 Å. By the cell's stress and the host's bulk modulus, each atom of In would swell the crystal by 1.8 Å³, or 10% of a mean atom's volume. This state has no moments, and no run started with one on the solute.", "On As2 the In would change the volume by +3.1 Å³, and has 4 As at 2.57 to 2.93 Å and 3 Re at 2.75 Å. On Re it would change the volume by +14.0 Å³, and has 8 As at 2.65 to 2.76 Å and 1 Re at 2.94 Å.", "No site between the atoms was calculated. Each cell was relaxed again after the In had been pushed 0.3 Å off its place, so that no symmetry could hold it. That gained no more than 0.02 eV. A lower form may still have been missed. Zero-point motion and the entropy of vibrations are left out."]}, "run_times": {"this_property": ["Choice of a supercell: 2 s on 16 vCPUs (AMD EPYC).", "r²SCAN single point, 9 runs: from 11 s (20 atoms, 500 k-points) to 3.8 min (80 atoms, 5×5×5 k-mesh) on 16 vCPUs (Intel Xeon), summing to 14 min.", "r²SCAN relaxation in a fixed cell, 9 runs (80 atoms, 16 k-points): from 41 s (4 steps) to 6.0 min (7 steps) on 16 vCPUs, summing to 21 min.", "Together these used 9.5 vCPU-hours.", "Its runs, timed or not, include those on the perfect crystal, but not any shared ones behind its elements' energies and its competing phases."]}}